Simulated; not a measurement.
{"reaction": "[Ni(H₂O)₆]²⁺ + C₆H₅N₃ ⇌ [Ni(C₆H₅N₃)(H₂O)₅]²⁺ + H₂O", "what": "Binding of C₆H₅N₃, to give Ni(II) with 1 × benzotriazole, at a net charge of +2", "ligand": {"name": "benzotriazole", "as_a_neutral_molecule": "C₆H₅N₃", "SMILES_without_its_movable_protons,_and_with_its_donors_numbered": "c12ccccc1[n-:1][n:2][n:3]2"}, "about": "An equilibrium in water at 25 °C and infinite dilution, of the sort that decides what wet etches, cleans and polishes dissolve and keep in solution. A complex here has one central atom, and is given in its lowest form found, with whatever number of bound waters that has. Ions and ligands are crossed to fill series, so many of these species would really precipitate, polymerise or react further, or form too slowly to be seen, and none of that is considered.", "series": ["Binding of C₆H₅N₃, to give M(II) with 1 × benzotriazole, at a net charge of +2", "Binding of L, with a charge of 0, to give Ni(II) with 1 × L, at a net charge of +2", "Binding of C₆H₅N₃, to give Ni(II) with n × benzotriazole, at a net charge of +2"], "method": {"solvent": "There are two models of the water, both inside a continuum. The fuller one gives each solute 12 explicit outer waters, beyond any that are bound to its centre. The other has no outer waters. The continuum has no hydrogen bonds, and hydrates small or highly charged ions too weakly, so without outer waters a reaction that neutralises charge is often too favourable by many powers of ten.", "structures": "The learned potential OrbMol-v2, with a cheap continuum and corrections from DFT, searched the number of bound waters, the donors, the protons' places, the shape and the conformation. The lowest forms were then relaxed in B3LYP-D4 by PySCF, in C-PCM water with SMD's radii, with def2-SVP on H to F, def2-TZVP on heavier atoms (less the main groups' f functions), and diffuse functions on N, chalcogens and halogens. They were ranked by their free energy in ωB97M-V, the main method, less 8 kJ/mol for each bound water, which is our estimate of its gain from outer waters. The lowest was given outer waters, as were any close second and any likely form with one or two more bound waters, which may last only among outer ones. The lowest of those was then taken, by that method and the potential's vibrations, or by DFT's own where those were in doubt. It's used in every method. The model with no outer waters uses the form from which that cluster was begun, which needn't be its own lowest. Except under its clusters, a species is described below as it is with no outer waters.", "outer_waters": "The learned potential searched about 250 arrangements of the outer waters on that form, and B3LYP-D4 relaxed the whole of the likeliest cluster in which the solute keeps its protons and ligands. Its vibrations are from one-sided differences of DFT's forces, less the potential's estimate of their anharmonic error. A solute X has the chemical potential of X(H₂O)₁₂, less that of (H₂O)₁₂ at a twelfth of the liquid's concentration. One minimum so stands for the liquid's many arrangements. Bound waters may come off as it relaxes, which leaves more than 12 outer ones, and those further ones are subtracted at water's own chemical potential. The solute's conformation isn't searched again among the waters, so it may keep an inner hydrogen bond that they would really open. A free ligand, or an ion with only water's ligands, usually has the mean of two or three independent searches. Any CCSD(T) value with outer waters is ωB97M-V's, plus what CCSD(T) changes in the reaction without them, in which each proton is for this counted as H₃O⁺ less H₂O. There is none if a species has another form among the waters.", "free_energies": "All methods share the terms for nuclear motion: a rigid rotor with B3LYP-D4's unscaled harmonic vibrations, from differences of its forces, with Grimme's free-rotor entropy for modes under about 100 cm⁻¹. Small imaginary wavenumbers, which waters' nearly free turns often give, count as real. The terms include the spin's multiplicity and the symmetry number, which for a complex and its clusters is that of its donors on the nearest ideal polyhedron, halved if it's chiral and its ligand isn't. A linear complex has the whole molecule's, if that is larger. Other forms, conformers and orbital degeneracy aren't counted. Solutes are at 1 mol/L, and water is the pure liquid.", "energies": "Final energies are single points by PySCF, in the def2-TZVPD basis with density fitting, in SMD's continuum of water at 25 °C, with SMD18's radii for Br and I and at least 2 Å for each metal. Elements past Kr have def2's scalar-relativistic core potentials, and there is no other relativity, no spin–orbit coupling and no counterpoise correction. The second continuum is C-PCM, with 1.2 times the van der Waals radii (1.32 Å for H, and at least 2.4 Å for metals) and no surface tensions. The values in a vacuum are on the same structures. There most ions with two or more negative charges don't bind their last electrons, which only the basis holds in. Open shells are unrestricted. Several fillings of the centre's open shell were tried where its levels lie close. ", "water": "With outer waters, a water molecule's chemical potential is the step from (H₂O)₁₂ to (H₂O)₁₃, by the means of about 16 searches of each. Without them, it's that of one molecule in the continuum, at 55.34 mol/L.", "properties": "Charges, spins and Wiberg's bond orders are of ωB97M-V's orbitals in SMD, in intrinsic atomic orbitals that are built on the free atoms' Hartree–Fock orbitals. The frontier levels are that calculation's too, where the lowest empty one is often a diffuse state, and the dipole is about the centre of mass.", "tests": "Of 464 species that were searched again with twice the starts, 13 came out over 14 kJ/mol lower with outer waters, which is 2.5 powers of ten in a constant, and 13 as much higher. The largest fall was 25 kJ/mol. Of 925 searches of outer waters on ions that had several, 1 ended over 25 kJ/mol above their middle one, or the lower of two. Such a stray is left out, but wouldn't be noticed in a complex with a ligand, which nearly always has only one. In 189 reactions with no outer waters, ωB97M-V/def2-QZVPPD was 2.9 kJ/mol from the main method on average (4.2% of their free energies' mean size). In 189 reactions with no outer waters, ωB97M-V by Psi4 was 0.9 kJ/mol from the main method on average (1.3% of their free energies' mean size).", "runs": "The runs below include those on rival forms, whose warnings needn't apply to the forms that are used."}, "results": [{"model": "with 12 outer waters", "equation": "[Ni(H₂O)₆]²⁺ + C₆H₅N₃ ⇌ [Ni(C₆H₅N₃)(H₂O)₅]²⁺ + H₂O", "known_error": "Against 553 binding constants that were measured, or follow from measured constants, ωB97M-V's values with 12 outer waters were 2.5 powers of ten off on average (50% of their mean size), with a mean error of +1.8. The other methods' average misses were: PBE0-D3(BJ) 3.3, r²SCAN-D4 2.9, CCSD(T) 2.5 (on 131). Between like-charged cases that differ only in the ion or the ligand, the 2741 changes were off by 67% of their measured mean size, and 92% of the 1754 of a power of ten or more had the right sign. Within one oxidation state, the 2708 changes were off by 67% of their measured mean size, and 92% of the 1736 of a power of ten or more had the right sign. The check of ωB97M-V, whose marks were 2 powers of ten, 50% and 85%, was missed. For the 270 with a ligand that we class, like this one, as binding by one donor, the mean error was +0.3, with a standard deviation of 1.9. For the 78 with this case's charges, the mean error was +2.4, with a standard deviation of 1.8. For the 43 with this ion, the mean error was +3.4, with a standard deviation of 2.5. Too few have this ligand to give an error for those.", "scatter": "Independent searches of one solute's outer waters scatter by about 6 kJ/mol, which here is a standard deviation of about 1.3 in the value.", "log₁₀ K of binding": {"ωB97M-V": 2.6, "PBE0-D3(BJ)": 2.0, "r²SCAN-D4": 2.2}, "agreement": "The 3 methods agree in sign, and span 0.6, or 23% of ωB97M-V's value. They share the structures and the model of the water, whose errors aren't in that spread."}, {"model": "with no outer waters", "equation": "[Ni(H₂O)₆]²⁺ + C₆H₅N₃ ⇌ [Ni(C₆H₅N₃)(H₂O)₅]²⁺ + H₂O", "known_error": "Against 553 binding constants that were measured, or follow from measured constants, ωB97M-V's values with no outer waters were 9.3 powers of ten off on average (185% of their mean size), with a mean error of +9.3. The other methods' average misses were: PBE0-D3(BJ) 10.0, r²SCAN-D4 10.1, LC-ωPBE-D3(BJ) 10.4, CCSD(T) 9.1 (on 188). Between like-charged cases that differ only in the ion or the ligand, the 2741 changes were off by 121% of their measured mean size, and 93% of the 1754 of a power of ten or more had the right sign. Within one oxidation state, the 2708 changes were off by 120% of their measured mean size, and 93% of the 1736 of a power of ten or more had the right sign. The check of ωB97M-V, whose marks were 2 powers of ten, 50% and 85%, was missed. For the 270 with a ligand that we class, like this one, as binding by one donor, the mean error was +6.9, with a standard deviation of 5.1. For the 78 with this case's charges, the mean error was +4.3, with a standard deviation of 3.5. For the 43 with this ion, the mean error was +9.3, with a standard deviation of 5.4. Too few have this ligand to give an error for those.", "log₁₀ K of binding": {"ωB97M-V": 1.9, "PBE0-D3(BJ)": 2.5, "r²SCAN-D4": 2.3, "LC-ωPBE-D3(BJ)": 3.2}, "agreement": "The 4 methods agree in sign, and span 1.3, or 68% of ωB97M-V's value. They share the structures and the model of the water, whose errors aren't in that spread.", "in_another_continuum": {"ωB97M-V in C-PCM": 2.3}}], "free_energy's_parts_kJ_per_mol": {"ωB97M-V energy in a vacuum": -143.3, "ωB97M-V SMD solvation": 114.0, "B3LYP-D4 nuclear motion, with spin and symmetry": 18.7, "total with no outer waters": -10.7, "ωB97M-V change to the model with outer waters": -4.2, "total with 12 outer waters": -14.8}, "species": [{"species": "[Ni(H₂O)₆]²⁺", "spin": "triplet", "spins_tried": ["triplet"], "ωB97M-V_⟨S²⟩": 2.003, "coordination_number": 6, "shape": "octahedral", "bonds_to_the_centre": [{"donor": "H₂O", "B3LYP-D4_lengths_Å": [2.083, 2.084, 2.085, 2.086, 2.086, 2.088], "ωB97M-V_bond_orders": [0.17, 0.17, 0.17, 0.17, 0.17, 0.16]}], "ωB97M-V_charges_e": {"Ni": 1.42, "H₂O, on average": 0.1}, "ωB97M-V_spin_on_the_centre": 1.78, "most_positive_proton": {"on": "O", "ωB97M-V_charge_e": 0.436, "B3LYP-D4_bond_length_Å": 0.972}, "ωB97M-V_levels_eV": {"highest filled": -11.33, "lowest empty": 0.349}, "ωB97M-V_dipole_D": 3.65, "ωB97M-V_SMD_solvation_energy_kJ_per_mol": -916.6, "B3LYP-D4_zero_point_energy_kJ_per_mol": 390.5, "B3LYP-D4_symmetric_stretch_of_the_bonds_to_the_centre_cm⁻¹": 361, "symmetry_number": 24, "searched": {"relaxations by the learned potential": 264, "constitutions ranked by DFT": 7, "forms that DFT began to relax": 5}, "its_clusters_with_outer_waters": [{"hydrogen_bonds_given_to_the_outer_waters": 12, "hydrogen_bonds_taken_from_them": 6, "ωB97M-V_charge_on_them_e": 0.51, "B3LYP-D4_bonds_to_the_centre_Å": {"H₂O": [2.1, 2.103, 2.104, 2.112, 2.113, 2.114]}, "ωB97M-V_chemical_potential_less_that_with_no_outer_waters_kJ_per_mol": -19.2}, {"hydrogen_bonds_given_to_the_outer_waters": 12, "hydrogen_bonds_taken_from_them": 5, "ωB97M-V_charge_on_them_e": 0.55, "B3LYP-D4_bonds_to_the_centre_Å": {"H₂O": [2.098, 2.099, 2.101, 2.102, 2.119, 2.124]}, "ωB97M-V_chemical_potential_less_that_with_no_outer_waters_kJ_per_mol": -19.9}, {"hydrogen_bonds_given_to_the_outer_waters": 12, "hydrogen_bonds_taken_from_them": 5, "ωB97M-V_charge_on_them_e": 0.56, "B3LYP-D4_bonds_to_the_centre_Å": {"H₂O": [2.079, 2.094, 2.108, 2.108, 2.121, 2.14]}, "ωB97M-V_chemical_potential_less_that_with_no_outer_waters_kJ_per_mol": -19.3}]}, {"species": "C₆H₅N₃", "spin": "singlet", "the_ligands'_movable_protons_are_on": {"ring N (like atom 1)": 1}, "most_positive_proton": {"on": "N", "ωB97M-V_charge_e": 0.377, "B3LYP-D4_bond_length_Å": 1.019}, "ωB97M-V_most_negative_donor's_charge_e": -0.27, "ωB97M-V_levels_eV": {"highest filled": -8.981, "lowest empty": 0.652}, "ωB97M-V_dipole_D": 5.94, "ωB97M-V_SMD_solvation_energy_kJ_per_mol": -43.2, "B3LYP-D4_zero_point_energy_kJ_per_mol": 279.1, "symmetry_number": 1, "searched": {"relaxations by the learned potential": 176, "constitutions ranked by DFT": 2, "forms that DFT began to relax": 2}, "its_clusters_with_outer_waters": [{"hydrogen_bonds_given_to_the_outer_waters": 1, "hydrogen_bonds_taken_from_them": 2, "ωB97M-V_charge_on_them_e": -0.08, "ωB97M-V_chemical_potential_less_that_with_no_outer_waters_kJ_per_mol": 19.0}, {"hydrogen_bonds_given_to_the_outer_waters": 1, "hydrogen_bonds_taken_from_them": 2, "ωB97M-V_charge_on_them_e": -0.08, "ωB97M-V_chemical_potential_less_that_with_no_outer_waters_kJ_per_mol": 19.6}, {"hydrogen_bonds_given_to_the_outer_waters": 1, "hydrogen_bonds_taken_from_them": 2, "ωB97M-V_charge_on_them_e": -0.07, "ωB97M-V_chemical_potential_less_that_with_no_outer_waters_kJ_per_mol": 11.4}]}, {"species": "[Ni(C₆H₅N₃)(H₂O)₅]²⁺", "spin": "triplet", "spins_tried": ["triplet"], "ωB97M-V_⟨S²⟩": 2.003, "coordination_number": 6, "shape": "octahedral", "opposite_each_other": ["H₂O and H₂O", "H₂O and H₂O", "H₂O and ring N (like atom 1) of C₆H₅N₃"], "bonds_to_the_centre": [{"donor": "ring N (like atom 1) of C₆H₅N₃", "B3LYP-D4_lengths_Å": [2.052], "ωB97M-V_bond_orders": [0.23]}, {"donor": "H₂O", "B3LYP-D4_lengths_Å": [2.096, 2.097, 2.099, 2.1, 2.103], "ωB97M-V_bond_orders": [0.16, 0.16, 0.16, 0.16, 0.16]}], "ωB97M-V_charges_e": {"Ni": 1.39, "C₆H₅N₃": 0.14, "H₂O, on average": 0.09}, "ωB97M-V_spin_on_the_centre": 1.77, "the_ligands'_movable_protons_are_on": {"ring N (like atom 1)": 1}, "most_positive_proton": {"on": "O", "ωB97M-V_charge_e": 0.435, "B3LYP-D4_bond_length_Å": 0.971}, "ωB97M-V_levels_eV": {"highest filled": -9.302, "lowest empty": 0.203}, "ωB97M-V_dipole_D": 10.68, "ωB97M-V_SMD_solvation_energy_kJ_per_mol": -815.1, "B3LYP-D4_zero_point_energy_kJ_per_mol": 610.9, "symmetry_number": 4, "searched": {"relaxations by the learned potential": 660, "constitutions ranked by DFT": 35, "forms that DFT began to relax": 10}, "other_forms": [{"form": "[Ni(C₆H₅N₃)(H₂O)₅]²⁺", "spin": "triplet", "shape": "octahedral", "donors": {"ring N (like atom 2) of C₆H₅N₃": 1, "H₂O": 5}, "the_ligands'_movable_protons_are_on": {"ring N (like atom 1)": 1}, "free_energy_above_it_with_no_outer_waters_kJ_per_mol": {"ωB97M-V": 12.9, "PBE0-D3(BJ)": 11.5, "r²SCAN-D4": 9.7, "LC-ωPBE-D3(BJ)": 13.9}}], "B3LYP-D4_harmonic_wavenumbers_cm⁻¹": "13 46 52 71 79 90 116 125 130 137 140 148 155 166 169 175 200 213 226 271 300 304 337 343 352 442 446 449 452 475 477 489 552 581 585 602 609 619 626 650 650 711 775 797 801 888 916 992 1016 1033 1054 1133 1147 1181 1266 1305 1324 1360 1427 1433 1486 1542 1574 1577 1584 1587 1594 1646 1680 3195 3205 3222 3232 3573 3735 3746 3747 3747 3749 3812 3819 3821 3821 3822", "B3LYP-D4_atoms_Å": "Ni 0.000 0.000 0.000; C 1.854 3.252 -2.045; C 2.811 3.804 -2.913; C 3.681 2.902 -3.504; C 3.610 1.504 -3.248; C 2.664 0.963 -2.393; C 1.773 1.868 -1.786; N 0.734 1.691 -0.902; N 0.201 2.842 -0.616; N 0.850 3.782 -1.285; H 2.861 4.876 -3.104; H 4.448 3.272 -4.188; H 4.325 0.843 -3.744; H 2.608 -0.108 -2.197; O -0.742 -1.683 1.012; O -0.240 1.078 1.783; O 1.928 -0.546 0.629; O -1.991 0.437 -0.519; O 0.207 -1.173 -1.725; H 0.570 4.758 -1.184; H -0.213 -2.490 0.898; H -1.644 -1.927 0.747; H -0.970 0.757 2.339; H -0.431 2.018 1.623; H 2.401 -1.092 -0.021; H 1.933 -1.066 1.450; H -2.168 0.331 -1.468; H -2.260 1.347 -0.310; H -0.443 -1.893 -1.775; H 0.129 -0.697 -2.568", "forms_compared_with_outer_waters": {"about": "Each is from its own search, and as DFT left it. Their free energies are by ωB97M-V and the learned potential's vibrations, and are unsure by about 10 kJ/mol. ", "forms": [{"form": "[Ni(C₆H₅N₃)(H₂O)₅]²⁺", "spin": "triplet", "shape": "octahedral", "donors": {"ring N (like atom 1) of C₆H₅N₃": 1, "H₂O": 5}, "the_ligands'_movable_protons_are_on": {"ring N (like atom 1)": 1}, "free_energy_kJ_per_mol": 0}, {"form": "[Ni(C₆H₅N₃)(H₂O)₅]²⁺", "spin": "triplet", "shape": "octahedral", "donors": {"ring N (like atom 2) of C₆H₅N₃": 1, "H₂O": 5}, "the_ligands'_movable_protons_are_on": {"ring N (like atom 1)": 1}, "free_energy_kJ_per_mol": 14}]}, "its_clusters_with_outer_waters": [{"hydrogen_bonds_given_to_the_outer_waters": 10, "hydrogen_bonds_taken_from_them": 4, "ωB97M-V_charge_on_them_e": 0.48, "B3LYP-D4_bonds_to_the_centre_Å": {"ring N (like atom 1) of C₆H₅N₃": [2.074], "H₂O": [2.091, 2.092, 2.111, 2.127, 2.136]}, "ωB97M-V_chemical_potential_less_that_with_no_outer_waters_kJ_per_mol": -15.9}], "the_first_cluster's_B3LYP-D4_atoms_Å": "Ni 0.000 0.000 0.000; C 1.431 3.159 -2.532; C 2.121 3.661 -3.649; C 2.773 2.722 -4.431; C 2.747 1.333 -4.121; C 2.067 0.838 -3.021; C 1.397 1.782 -2.217; N 0.640 1.652 -1.077; N 0.235 2.830 -0.704; N 0.690 3.742 -1.548; H 2.138 4.727 -3.879; H 3.326 3.053 -5.313; H 3.283 0.641 -4.774; H 2.049 -0.223 -2.782; O -0.772 -1.468 1.305; O 0.531 0.993 1.815; O 1.869 -0.936 -0.074; O -2.026 0.640 -0.095; O -0.389 -0.976 -1.809; H 0.450 4.737 -1.350; H -0.164 -2.158 1.668; H -1.572 -1.911 0.954; H -0.212 0.900 2.475; H 0.723 1.942 1.758; H 1.709 -1.893 -0.281; H 2.290 -0.935 0.813; H -2.194 1.008 -0.989; H -2.396 1.273 0.573; H -0.775 -1.885 -1.729; H -1.017 -0.437 -2.334; O -1.571 0.374 3.332; H -1.544 -0.412 2.749; H -2.213 0.986 2.908; O -2.045 1.055 -2.816; H -2.831 0.984 -3.379; H -1.518 1.772 -3.202; O -2.977 2.253 1.852; H -2.397 3.055 1.763; H -3.893 2.566 1.832; O -1.106 4.159 1.426; H -0.684 3.585 0.747; H -0.514 4.079 2.212; O 1.280 -3.592 -0.395; H 1.224 -3.669 0.579; H 0.348 -3.611 -0.703; O 2.500 -0.769 2.621; H 1.878 -0.009 2.551; H 3.292 -0.442 3.072; O 1.108 -3.129 2.374; H 1.695 -2.381 2.631; H 0.911 -3.615 3.189; O -0.189 6.129 -0.409; H -0.919 6.604 -0.835; H -0.605 5.627 0.328; O -1.361 -3.453 -1.380; H -1.685 -3.972 -2.154; H -2.150 -3.128 -0.900; O -3.193 -1.902 0.040; H -3.979 -1.957 0.604; H -2.985 -0.943 -0.051; O 0.503 3.808 3.641; H 0.398 2.896 3.957; H 1.452 3.893 3.460; O -2.145 -4.939 -3.565; H -3.089 -5.163 -3.579; H -1.995 -4.470 -4.402"}], "run_times": ["a search by a learned potential (OrbMol-v2, with a cheap continuum), with single points by B3LYP-D4 in C-PCM water in PySCF, 3 runs (3 to 19 atoms): 18 to 173 s each on 8 vCPUs (AMD EPYC, Intel Xeon).", "relaxation of the likeliest forms by B3LYP-D4 in C-PCM water, in PySCF (19 atoms): 481 s on 8 vCPUs (AMD EPYC).", "a search by a learned potential (OrbMol-v2, with a cheap continuum), with single points and forces by B3LYP-D4 in C-PCM water in PySCF (19 atoms): 189 s on 8 vCPUs (AMD EPYC).", "relaxation of the likeliest forms by B3LYP-D4 in C-PCM water, in PySCF, 2 runs (3 to 14 atoms): 17 to 103 s each on 4 vCPUs (AMD EPYC).", "vibrations by B3LYP-D4 in C-PCM water, in PySCF, 2 runs (3 to 14 atoms): 5 to 401 s each on 4 vCPUs (AMD EPYC).", "def2-TZVPD single points in PySCF, in four functionals in SMD water, and in ωB97M-V also in C-PCM and a vacuum, 6 runs (3 to 19 atoms): 11 to 470 s each on 4 vCPUs (AMD EPYC).", "vibrations by B3LYP-D4 in C-PCM water, in PySCF (19 atoms): 258 s on 16 vCPUs (AMD EPYC).", "a search of outer waters by a learned potential (OrbMol-v2, with a cheap continuum), 8 runs (50 to 66 atoms): 633 to 2,061 s each on 32 vCPUs (AMD EPYC, Intel Xeon).", "relaxation with outer waters by B3LYP-D4 in C-PCM water, in PySCF, 6 runs (50 to 55 atoms): 621 to 1,260 s each on 16 vCPUs (AMD EPYC, Intel Xeon).", "vibrations with outer waters by B3LYP-D4 in C-PCM water, in PySCF, 21 runs (50 to 66 atoms): 1,050 to 4,319 s each on 32 vCPUs (AMD EPYC, Intel Xeon).", "def2-TZVPD single points in PySCF, in three functionals in SMD water, 6 runs (50 to 55 atoms): 852 to 1,486 s each on 16 vCPUs (AMD EPYC, Intel Xeon).", "a search by a learned potential (OrbMol-v2, with a cheap continuum), with single points by B3LYP-D4 in C-PCM water in PySCF (30 atoms): 428 s on 16 vCPUs (Intel Xeon).", "relaxation of the likeliest forms by B3LYP-D4 in C-PCM water, in PySCF, 2 runs (30 atoms): 319 to 1,545 s each on 16 vCPUs (Intel Xeon).", "a search by a learned potential (OrbMol-v2, with a cheap continuum), with single points and forces by B3LYP-D4 in C-PCM water in PySCF, 2 runs (30 atoms): 853 to 930 s each on 16 vCPUs (AMD EPYC).", "def2-TZVPD single points in PySCF, in four functionals in SMD water, and in ωB97M-V also in C-PCM and a vacuum, 5 runs (30 atoms): 1,047 to 2,463 s each on 8 vCPUs (AMD EPYC, Intel Xeon).", "vibrations by B3LYP-D4 in C-PCM water, in PySCF, 2 runs (30 atoms): 861 to 1,058 s each on 32 vCPUs (AMD EPYC, Intel Xeon).", "relaxation with outer waters by B3LYP-D4 in C-PCM water, in PySCF, 2 runs (66 atoms): 1,593 to 2,434 s each on 32 vCPUs (AMD EPYC).", "def2-TZVPD single points in PySCF, in three functionals in SMD water, 2 runs (66 atoms): 1,811 to 2,304 s each on 32 vCPUs (AMD EPYC)."]}